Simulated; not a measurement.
{"formula": "CdZn2Se3", "space_group": "Cc", "property": "orbital make-up of the electronic states", "method": {"name": "r²SCAN+rVV10, with Löwdin's projections of the states", "program": "our DFT code", "known_error": "In our tests on 61 crystals, our DFT code and VASP agreed within 0.05 eV on a centre and 1 point on a share nine times in ten, but another choice of orbitals often changes a share by 10 to 60% of itself, and typically moves a centre by 0.1 eV, or by 0.3 for an early metal's d and 0.7 for a metal's p."}, "notes": ["Our DFT code projects the states on free atoms' orbitals, made orthogonal by Löwdin's method, and our own script averages over energy, so counts and shares are approximate.", "A shell's centre is the mean energy of the middle 80% of its filled states, over all its element's atoms, and its marks are the means around their 10% and 90% points. Its count includes its share of the bonds, so a formally empty shell has one too.", "In our tests against measurement (in arXiv:1505.05245 and arXiv:2007.11150), r²SCAN put the d states of Zn and Cd 1.6 to 3.2 eV too high.", "Energies are from the valence-band top, and states are counted down to −17 eV. A shell may have gaps between its marks, so its centre is a mean and needn't be a level. Weight in a distant band can pull a mark far out, and the centre too.", "The shares of the highest filled and the lowest empty state are means over any states that are degenerate with them. Those within 0.3 eV can differ, since a flatter band nearby can outweigh that state.", "These states are calculated without spin–orbit coupling, which would split Se 4p.", "The remaining notes are on the crystal's structure and ground state.", "The gap in r²SCAN+rVV10 is typically 20 to 30% too narrow, by our tests."], "caution": "Some of these results are doubtful; see the notes after them.", "values": {"filled_shells": {"Cd 4d": {"electrons_per_atom": 10.0, "centre_eV": -7.97, "lower_mark_eV": -8.1, "upper_mark_eV": -7.7}, "Zn 3d": {"electrons_per_atom": 10.0, "centre_eV": -6.36, "lower_mark_eV": -6.6, "upper_mark_eV": -5.9}, "Se 4p": {"electrons_per_atom": 5.2, "centre_eV": -2.36, "lower_mark_eV": -5.2, "upper_mark_eV": -0.8}}, "shares_within_0.3_eV_of_the_valence_band_top_percent": {"Se 4p": 91, "Zn 3d": 5, "Cd 4d": 2, "the rest": 2}, "shares_within_0.3_eV_of_the_conduction_band_bottom_percent": {"Se 4p": 9, "the rest": 91}, "shares_of_the_highest_filled_state_percent": {"Se 4p": 92, "Zn 3d": 5, "Cd 4d": 2, "the rest": 1}, "shares_of_the_lowest_empty_state_percent": {"Se 4p": 1, "the rest": 99}}, "structure": {"cell": {"a": 7.084, "b": 12.315, "c": 7.062, "beta": 109.13}, "sites": [["Cd", "4a", 0, 0.0867, 0], ["Zn", "4a", 0.0005, 0.417, 0.0023], ["Zn", "4a", 0.0014, 0.2545, 0.5033], ["Se", "4a", 0.1068, 0.4184, 0.3697], ["Se", "4a", 0.1348, 0.2615, 0.8716], ["Se", "4a", 0.1374, 0.0938, 0.393]], "relaxed_in": "r²SCAN+rVV10", "starting_structure": "a calculated one from the Alexandria database"}, "ground_state": {"method": "r²SCAN+rVV10", "program": "our DFT code", "energy_above_hull_meV_per_atom": 7, "magnetic_order": "none"}, "notes_on_the_results": {"notes": ["At the conduction-band bottom the band is so light that few k-points lie near it, so the shares within 0.3 eV of it may be off by 10 points.", "The rest of the states lies in shells that aren't named, such as most elements' outer s, or in no orbital, as between the atoms. At the conduction-band bottom it is so large that the named shells are a poor description. Most metals' empty p shells aren't projected on, so their neighbours' counts and shares take in part of that weight."]}, "run_times": {"this_property": ["Our DFT code, r²SCAN+rVV10 single point with density of states (12 atoms, 100 k-points, 900-point k-mesh for the density of states): 1.7 min on 16 vCPUs (Intel Xeon)."]}}